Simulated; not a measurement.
{"material": "amorphous Sn₅₂Si₂₆Zn₂₂ oxide", "family": "amorphous oxide semiconductors", "design": {"base": "Sn", "second": "Si", "second_percent": 26, "third": "Zn", "third_percent": 22, "fourth": null, "fourth_percent": 0}, "nominal_atomic_percent": {"O": 64.03, "Si": 9.35, "Sn": 18.71, "Zn": 7.91}, "method": "The learned potential PET-MAD-S 1.6 cooled 6 melts of about 102 atoms (starting temperature 3500 to 3800 K) at 77 to 84 K/ps, with its pressure corrected to DFT's, to 45% of their starting temperature, and then to 300 K in a few ps. r²SCAN+rVV10 then relaxed each glass's atoms and volume at 0 K. Springs kept the hot anions from pairing. So fast a quench leaves more disorder than a real glass has, and the composition may really crystallise or unmix. VASP then calculated the cells in r²SCAN+rVV10 at one k-point, without spin. A cell counts as relaxed if no force is over 0.15 eV/Å. A learned potential proposes how the ions follow a strain or a field, and directions in which it slides are pinned. That can leave one cell's modulus a fifth too high. The moduli are Voigt's averages, an upper bound. Neighbours are counted within 1.32 times the cation's usual distance to its three nearest anions, and their means are over the cations. The mean bond length averages each kind of bond's median. The formation energy is from the elements' crystals and molecules, whose runs had their own cutoff and k-meshes, with no correction. The electrons' responses are plain r²SCAN's. ε∞ is from our DFT code, by perturbation theory on a 3×3×3 mesh, with the cells as VASP had relaxed them. The ions' part of κ is VASP's, with Born charges from a finite field at one k-point. The spectrum is VASP's, of independent electrons on a 3×3×3 mesh, with the empty bands raised by HSE06's shift. Tauc's line is fitted where α is 30,000 to 200,000 per cm, and no gap is given where it ends well below the cells' lowest transitions. The index is at 633 nm, from our DFT code's ε∞, with that spectrum's dispersion.", "check_against_measurements": {"summary": "Against measurements on dense films and bulk glasses of oxides and oxynitrides, this method's mean error, and its root-mean-square error in a change, were: density 1% low and 5% (45 cases); Young's modulus 18% low and 21% (29 cases); index 1% high and 3% (34 cases); dielectric constant κ 3% low and 37% (76 cases); Tauc gap 13% low and 23% (31 cases, and 1 with no value). Over amorphous materials of all sorts, they were 1% high and 2% for 50 bond lengths, and 1% high and 13% for 53 coordination numbers. No formation energy or thermal conductivity was compared. Those cases had ε∞ from VASP's finite field at one k-point, so the index and κ with our DFT code's ε∞ haven't been compared with measurements.", "properties": {"density": {"bar": "met", "least_change_taken_as_resolved": "12%"}, "Young's modulus": {"bar": "missed, with an error in a change of 21% (23% among films), against a bar of 11% and 64% for predicting no change", "least_change_taken_as_resolved": "26%"}, "refractive index": {"bar": "missed, with an error in a change of 4.1% among films, against a bar of 3.5% and 19% for predicting no change", "least_change_taken_as_resolved": "7%"}, "dielectric constant κ": {"bar": "missed, with an error in a change of 37% (45% among films), against a bar of 15% and 90% for predicting no change", "least_change_taken_as_resolved": "57%"}, "mean bond length": {"bar": "missed, with an error in a change of 2.7% among films, against a bar of 2% and 22% for predicting no change", "least_change_taken_as_resolved": "4%"}, "mean coordination number": {"bar": "missed, with an error in a change of 13% (15% among films), against a bar of 10% and 69% for predicting no change", "least_change_taken_as_resolved": "17%"}}}, "density_g_per_cm3": {"mean": 5.208, "standard_error": 0.048, "cells": 6}, "youngs_modulus_gpa": {"mean": 97.492, "standard_error": 4.456, "cells": 6}, "refractive_index": {"mean": 1.911, "standard_error": 0.007, "cells": 4}, "static_dielectric_constant": {"mean": 10.88, "standard_error": 0.317, "cells": 4}, "mean_coordination": {"mean": 4.977, "standard_error": 0.047, "cells": 6}, "mean_bond_length_angstrom": {"mean": 1.951, "standard_error": 0.003, "cells": 6}, "formation_energy_ev_per_atom": {"mean": -2.034, "standard_error": 0.01, "cells": 6}, "reuss_lower_bound_on_youngs_modulus_gpa": 89.273, "neighbours": {"O": {"Si": {"number": 0.592, "median_distance_angstrom": 1.629}, "Sn": {"number": 1.641, "median_distance_angstrom": 2.049}, "Zn": {"number": 0.562, "median_distance_angstrom": 2.003}}, "Si": {"O": {"number": 4.053, "median_distance_angstrom": 1.629}}, "Sn": {"O": {"number": 5.614, "median_distance_angstrom": 2.049}}, "Zn": {"O": {"number": 4.562, "median_distance_angstrom": 2.003}}}, "notes_on_the_results": {"remarks": ["HSE06's highest filled and lowest empty levels at Γ, which may be a defect's, lie 2.84, 2.82, 2.98, 2.83 eV apart in the cells. It puts the six levels on each side of the gap 1.20 eV further apart, on average, than r²SCAN does.", "No Tauc gap is given, since the fitted line ends below the cells' lowest transitions.", "The cells' own indices are 1.895, 1.907, 1.927, 1.914, and those cells' mean density is 5.141 g/cm³."]}, "run_times": ["melt and quench on the learned potential PET-MAD-S 1.6, 6 runs (100 to 103 atoms): 7,592 to 16,933 s each on 4 vCPUs (AMD EPYC, Intel Xeon).", "r²SCAN response to a field in our DFT code, 4 runs (100 to 103 atoms): 28 to 30 s each on one H100."]}